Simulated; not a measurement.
{"series": "Ta((CH3)3CN)* → Ta(CH3C(CH2)(CH3)N)* + H*, on the clean faces of conductors", "what_changes": "the face", "about": "These values are gathered from the members' own records, and the series may have further members that aren't given here. A pair of members is compared in the methods that have both. The methods disagree on it if two put it in opposite orders, each by more than any stated margin, and it's otherwise too close to tell if one is within that margin. Signs are counted likewise. A percentage is null where the mean size is within the margin. Agreement between methods doesn't show that they're right.", "quantities": [{"quantity": "the reaction's energy, in eV", "methods_and_checks": ["Plane-wave PAW DFT. rev-vdW-DF2 made the structures and vibrations, from starts that learned potentials proposed, and r²SCAN+rVV10, optB88-vdW and RPBE are single points on those structures. optB88-vdW is close kin to rev-vdW-DF2, so their agreement shows little, and RPBE has no dispersion, so it binds large fragments too weakly. A star marks what is adsorbed. Each fragment is alone in its cell on a clean face, where a film that grows is crowded and rough. Energies are electronic, with no zero-point energy unless they say so. Against 9 binding energies of H, O and small molecules on Ru, Rh and Ir, derived from measurements, the mean absolute error was 0.33 eV (29% of the mean size) in rev-vdW-DF2, 0.49 (43%) in r²SCAN+rVV10, 0.33 (29%) in optB88-vdW and 0.29 (25%) in RPBE. In rev-vdW-DF2, all of them were too strong. RPBE's error is mostly that of NH₃ and two alkanes, which it binds too weakly or not at all. In rev-vdW-DF2, 7 differences between them of over 0.2 eV (0.61 on average) were 25% off, and 100% had the right sign. So rev-vdW-DF2 missed our pass mark (0.2 eV and 25%, with differences under 50% off and 85% right in sign). Trends between faces are barely tested. No measured case had a halogen, a precursor or a large ligand, or was on Mo or a compound. In all 26 whole reactions that were checked against tabulated enthalpies (of metal halides, carbonyls and RuO₄), all four methods put the way from the gaseous precursor to the film too far uphill, by a mean 1.6 to 1.9 eV a molecule (47% to 57% of the mean size). Their spread doesn't show this error, and how it's shared among the steps is unknown."], "members": [{"member": "Al₃Ta(110)", "rev-vdW-DF2": 0.59, "r²SCAN+rVV10": 0.68, "optB88-vdW": 0.57, "RPBE": 0.74}, {"member": "TaSi₂(10-12)", "rev-vdW-DF2": -0.03, "r²SCAN+rVV10": -0.05, "optB88-vdW": -0.02, "RPBE": -0.02}, {"member": "ε-TaN(10-11)", "rev-vdW-DF2": -0.99, "r²SCAN+rVV10": -1.06, "optB88-vdW": -0.91, "RPBE": -0.78}], "agreement": {"margin": 0.05, "all methods but RPBE": {"on_each_member's_sign": {"agree": 2, "disagree": 0, "too_close_to_tell": 1}, "on_each_pair's_order": {"agree": 3, "disagree": 0}}, "all methods": {"on_each_member's_sign": {"agree": 2, "disagree": 0, "too_close_to_tell": 1}, "on_each_pair's_order": {"agree": 3, "disagree": 0}}, "r²SCAN+rVV10 against rev-vdW-DF2": {"on_each_member's_sign": {"agree": 2, "disagree": 0, "too_close_to_tell": 1}, "on_each_pair's_order": {"agree": 3, "disagree": 0}, "mean_difference": 0.0, "mean_absolute_difference_as_percent_of_the_mean_size": 11.2, "mean_absolute_difference_in_changes_between_members_as_percent_of_their_mean_size": 10.1}, "optB88-vdW against rev-vdW-DF2": {"on_each_member's_sign": {"agree": 2, "disagree": 0, "too_close_to_tell": 1}, "on_each_pair's_order": {"agree": 3, "disagree": 0}, "mean_difference": 0.0233, "mean_absolute_difference_as_percent_of_the_mean_size": 6.8, "mean_absolute_difference_in_changes_between_members_as_percent_of_their_mean_size": 6.3}, "RPBE against rev-vdW-DF2": {"on_each_member's_sign": {"agree": 2, "disagree": 0, "too_close_to_tell": 1}, "on_each_pair's_order": {"agree": 3, "disagree": 0}, "mean_difference": 0.123, "mean_absolute_difference_as_percent_of_the_mean_size": 23.0, "mean_absolute_difference_in_changes_between_members_as_percent_of_their_mean_size": 12.7}}}, {"quantity": "the barrier, as the rise from the reactants to the highest of them, the top and the products, in eV", "methods_and_checks": ["Plane-wave PAW DFT. rev-vdW-DF2 made the structures and vibrations, from starts that learned potentials proposed, and r²SCAN+rVV10, optB88-vdW and RPBE are single points on those structures. optB88-vdW is close kin to rev-vdW-DF2, so their agreement shows little, and RPBE has no dispersion, so it binds large fragments too weakly. A star marks what is adsorbed. Each fragment is alone in its cell on a clean face, where a film that grows is crowded and rough. Energies are electronic, with no zero-point energy unless they say so. Against 15 barriers of small molecules on Ru, Rh, Ir and NiAl, derived from measurements (three are those of functionals that match molecular beams, one of them RPBE), the mean absolute error was 0.41 eV (46% of the mean size) in rev-vdW-DF2, 0.50 (55%) in r²SCAN+rVV10, 0.35 (39%) in optB88-vdW and 0.16 (18%) in RPBE. On average rev-vdW-DF2 put the 7 from the gas 0.56 eV (77%) too low, the 5 splittings on the surface 0.29 eV (31%) too low and the 3 recombinations 0.28 eV (22%) too high. In rev-vdW-DF2, 29 differences between them of over 0.2 eV (0.87 on average) were 58% off, and 86% had the right sign. So rev-vdW-DF2 missed our pass mark (0.2 eV and 25%, with differences under 50% off and 85% right in sign). RPBE met it. Trends between faces are barely tested. No measured case had a halogen, a precursor or a large ligand, or was on Mo or a silicide. In all 26 whole reactions that were checked against tabulated enthalpies (of metal halides, carbonyls and RuO₄), all four methods put the way from the gaseous precursor to the film too far uphill, by a mean 1.6 to 1.9 eV a molecule (47% to 57% of the mean size). Their spread doesn't show this error, and how it's shared among the steps is unknown."], "members": [{"member": "Al₃Ta(110)", "rev-vdW-DF2": 0.89, "r²SCAN+rVV10": 0.89, "optB88-vdW": 0.96, "RPBE": 1.13}, {"member": "TaSi₂(10-12)", "rev-vdW-DF2": 0.98, "r²SCAN+rVV10": 1.06, "optB88-vdW": 1.02, "RPBE": 1.0}, {"member": "ε-TaN(10-11)", "rev-vdW-DF2": 0.31, "r²SCAN+rVV10": 0.31, "optB88-vdW": 0.42, "RPBE": 0.49}], "agreement": {"margin": 0.05, "all methods but RPBE": {"on_each_member's_sign": {"agree": 3, "disagree": 0}, "on_each_pair's_order": {"agree": 3, "disagree": 0}}, "all methods": {"on_each_member's_sign": {"agree": 3, "disagree": 0}, "on_each_pair's_order": {"agree": 2, "disagree": 1}}, "r²SCAN+rVV10 against rev-vdW-DF2": {"on_each_member's_sign": {"agree": 3, "disagree": 0}, "on_each_pair's_order": {"agree": 3, "disagree": 0}, "mean_difference": 0.0267, "mean_absolute_difference_as_percent_of_the_mean_size": 3.7, "mean_absolute_difference_in_changes_between_members_as_percent_of_their_mean_size": 11.9}, "optB88-vdW against rev-vdW-DF2": {"on_each_member's_sign": {"agree": 3, "disagree": 0}, "on_each_pair's_order": {"agree": 3, "disagree": 0}, "mean_difference": 0.0733, "mean_absolute_difference_as_percent_of_the_mean_size": 10.1, "mean_absolute_difference_in_changes_between_members_as_percent_of_their_mean_size": 10.4}, "RPBE against rev-vdW-DF2": {"on_each_member's_sign": {"agree": 3, "disagree": 0}, "on_each_pair's_order": {"agree": 2, "disagree": 1}, "mean_difference": 0.147, "mean_absolute_difference_as_percent_of_the_mean_size": 20.2, "mean_absolute_difference_in_changes_between_members_as_percent_of_their_mean_size": 32.8}}}]}